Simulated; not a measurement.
{"formula": "C14H14N4O4", "space_group": "P-1", "property": "effective masses", "method": {"name": "r²SCAN+rVV10 without spin–orbit coupling or phonons, as the bare bands' conductivity masses, averaged over each edge's carriers at 300 K", "program": "The DFT code and BoltzTraP2 26.3.1"}, "notes": ["A carrier's mass is the harmonic mean over directions.", "The distance to the next band is the least at one k-point, among the states within 0.1 eV of the edge.", "A density-of-states mass gives the effective density of states at 300 K, and can lie under the conductivity mass where a band isn't parabolic.", "Values are capped at 50 mₑ. A heavier mass is only rough, and the interpolation's noise can make it far too light.", "Coordinates of k are in the reciprocal axes of the conventional cell."], "caution": "The crystal's structure or ground state is in some doubt; see the notes after the results.", "structure": {"cell": {"a": 4.62, "b": 8.541, "c": 8.823, "alpha": 107.24, "beta": 96.14, "gamma": 98.44}, "sites": [["C", "2i", 0.0413, 0.2437, 0.0329], ["C", "2i", 0.0421, 0.5187, 0.6997], ["C", "2i", 0.0647, 0.0906, 0.5148], ["C", "2i", 0.1646, 0.7889, 0.8719], ["C", "2i", 0.1721, 0.5254, 0.2147], ["C", "2i", 0.2147, 0.4029, 0.0782], ["C", "2i", 0.2881, 0.1155, 0.4079], ["H", "2i", 0.0632, 0.1496, 0.9236], ["H", "2i", 0.1105, 0.8411, 0.5051], ["H", "2i", 0.0917, 0.4288, 0.5948], ["H", "2i", 0.1723, 0.1514, 0.6397], ["H", "2i", 0.3047, 0.9107, 0.8998], ["H", "2i", 0.2972, 0.6515, 0.2501], ["H", "2i", 0.4446, 0.7104, 0.637], ["O", "2i", 0.3551, 0.0027, 0.3035], ["O", "2i", 0.4041, 0.275, 0.4394], ["N", "2i", 0.2047, 0.6725, 0.7407], ["N", "2i", 0.4175, 0.4294, 0.9749]], "relaxed_in": "r²SCAN+rVV10", "starting_structure": "a measured one from the Crystallography Open Database"}, "values": {"electron_mass_mₑ": 5.1, "electron_masses_by_direction_mₑ": {"at 2° from a": 1.9, "at 8° from b": 23, "at 5° from the normal to the ab plane": "over 50"}, "electron_density_of_states_mass_mₑ": 6.3, "effective_density_of_conduction_states_at_300_K_per_cm3": 3.9e+20, "conduction_bottom_at": "zone-boundary point k = (0.5, −0.5, 0)", "distance_to_the_next_conduction_band_eV": 2.01, "hole_mass_mₑ": "over 50", "hole_masses_by_direction_mₑ": {"at 6° from [111]": 41, "at 21° from a": "over 50", "at 14° from [1−11]": "over 50"}, "hole_density_of_states_mass_mₑ": 23, "effective_density_of_valence_states_at_300_K_per_cm3": 2.7e+21, "valence_top_at": "near k = (0.2, 0.03, −0.33)", "distance_to_the_next_valence_band_eV": 0.23}, "ground_state": {"method": "r²SCAN+rVV10", "program": "dft", "energy_above_hull_meV_per_atom": 243, "magnetic_order": "none"}, "notes_on_the_results": {"notes": ["Electrons, whose edge lies at the zone-boundary point k = (0.5, −0.5, 0): 1.87 mₑ at 2° from a, 23.0 at 8° from b and 92 at 5° from the normal to the ab plane, with a harmonic mean of 5.10. Their density-of-states mass, with all bands and valleys, is 6.28 mₑ. At the edge's own wavevector, the next band lies 2.12 eV higher. Among the states within 0.1 eV of the edge, that vertical distance falls to about 2.01 eV.", "Holes, whose edge lies at a point near k = (0.2, 0.03, −0.33): 41.2 mₑ at 6° from [111], 58 at 21° from a and 330 at 14° from [1−11], with a harmonic mean of 67. Their density-of-states mass, with all bands and valleys, is 22.8 mₑ. At the edge's own wavevector, the next band lies 0.28 eV lower. Among the states within 0.1 eV of the edge, that vertical distance falls to about 0.23 eV.", "The remaining notes are on the crystal's structure and ground state.", "Its volume ends 9% smaller than in the measured structure from which it began. The calculation leaves out thermal and zero-point expansion.", "In our tests on crystals of molecules, so narrow a gap in r²SCAN+rVV10 was typically 25 to 40% narrower than HSE06's, which may itself be too narrow."], "on_the_method": {"known_error": "We have no test on crystals of molecules or on bands as narrow as its electrons' and holes', whose masses depend strongly on the functional, and whose real carriers often hop as small polarons."}}, "run_times": {"this_property": ["r²SCAN+rVV10 single point with band energies, 5 runs (36 atoms, 36 k-points): from 6 s (bands at 1 k-point) to 19 s (bands at 320 k-points) on 16 vCPUs (AMD EPYC), summing to 64 s.", "BoltzTraP2, band interpolation and Boltzmann transport (36 atoms, 4 bands, 284 irreducible k-points): 5 s on 4 vCPUs (AMD EPYC).", "Together these used 17 vCPU-minutes."]}}